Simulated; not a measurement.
{"formula": "LaMn5P3", "space_group": "Cmcm", "property": "relaxed structure and formation energy", "method": {"name": "r²SCAN", "program": "dft", "known_error": "On magnetic metals in our tests, it missed measured formation enthalpies by 0.08 eV per atom and volumes by 2% on average. Its competing phases and elements may have used any of our builds. Put on one zero, their energies agreed within 0.13 meV per atom in nine of ten, but about one magnetic run in fifty ended in another state."}, "notes": ["A learned potential took the relaxation's first steps, and DFT finished it. No distortion of lower symmetry was looked for, except any that an order of spins or orbitals brings, so the crystal may be unstable against one.", "The hull is built from a list of measured and predicted phases of these elements, in the same method. Most of those were relaxed by a learned potential and then loosely by DFT, which in a few left the potential's cell as it was.", "In our tests the cohesive energies of 22 transition metals missed by 0.4 eV per atom on average, and a compound carries its elements' errors in proportion.", "The states at the Fermi level are averaged over about 0.1 eV.", "A label such as Mn1 counts that element's sites, in the structure's order.", "Our list of phases has no other structure of this formula, so none was compared.", "A non-collinear magnetic order, of which none was calculated, may be lower.", "r²SCAN can give a metal moments that are too large, or that the real one lacks, and can choose the wrong order.", "r²SCAN's large moments on Mn made several metals' volumes over 5% too large in our tests."], "caution": "Some of these results are doubtful; see the notes after them.", "structure": {"cell": {"a": 3.806, "b": 12.519, "c": 11.743}, "sites": [["La", "4c", 0, 0.167, 0.25], ["Mn", "4a", 0, 0, 0], ["Mn", "8f", 0, 0.1942, 0.5584], ["Mn", "8f", 0, 0.4445, 0.1431], ["P", "4c", 0, 0.8741, 0.25], ["P", "8f", 0, 0.3804, 0.5522]], "relaxed_in": "r²SCAN", "before_relaxation": {"source": "a guess, made by putting other elements into another crystal's structure, and relaxing or resizing it with learned potentials", "space_group": "Cmcm", "cell": {"a": 3.733, "b": 12.269, "c": 11.868}, "sites": [["La", "4c", 0, 0.1601, 0.25], ["Mn", "4a", 0, 0, 0], ["Mn", "8f", 0, 0.1955, 0.5595], ["Mn", "8f", 0, 0.4419, 0.1407], ["P", "4c", 0, 0.8811, 0.25], ["P", "8f", 0, 0.3823, 0.5506]]}}, "values": {"formation_energy_eV_per_atom": -0.733, "energy_above_hull_meV_per_atom": 41, "cohesive_energy_eV_per_atom": 4.09, "band_gap_eV": 0.0, "states_at_fermi_level_per_eV_per_atom": 0.41, "unenhanced_sommerfeld_coefficient_mJ_per_K2_per_mol_of_atoms": 0.97, "density_g_per_cm3": 6.01, "volume_Å3_per_atom": 15.54, "magnetic_order": "antiferromagnetic", "kind_of_order_is_decided_in_this_method": false, "net_moment_μB_per_formula_unit": 0.0, "dimensions_of_bonding": 3, "is_polar": false, "nearest_neighbours_Å": {"Mn–P": 2.33, "La–P": 3.06}, "neighbours": {"La": "7 P (4 at 3.06, 2 at 3.22 and 1 at 3.67 Å), 14 Mn at 3.42 to 3.69 Å and 2 La at 3.81 Å", "Mn1": "4 P at 2.50 Å and 6 Mn (2 at 2.53 and 4 at 2.63 Å) [2 more P at 3.33 Å]", "Mn2": "4 P (1 at 2.33, 1 at 2.41 and 2 at 2.49 Å), 5 Mn (1 at 2.53, 2 at 2.73 and 2 at 2.76 Å) and 2 La at 3.42 Å [MnP₄ tetrahedron, angles 100 to 113°]", "Mn3": "4 P (1 at 2.43 and 3 at 2.44 Å), 5 Mn (1 at 2.51, 2 at 2.63 and 2 at 2.76 Å) and 3 La (2 at 3.60 and 1 at 3.69 Å) [1 more Mn at 3.64 Å]", "P1": "6 Mn (2 at 2.41 and 4 at 2.44 Å) and 3 La (2 at 3.22 and 1 at 3.67 Å)", "P2": "7 Mn at 2.33 to 2.50 Å and 2 La at 3.06 Å"}, "lowest_mixture_of_other_formulas": [{"formula": "Mn2P", "space_group": "Pnma", "share_of_atoms": 0.667, "formation_energy_eV_per_atom": -0.553, "structure_is_by_analogy": true}, {"formula": "LaP", "space_group": "Fm-3m", "share_of_atoms": 0.222, "formation_energy_eV_per_atom": -1.823, "structure_is_from": "the Materials Project"}, {"formula": "Mn", "share_of_atoms": 0.111}], "energy_above_that_mixture_meV_per_atom": 41}, "notes_on_the_results": {"notes": ["Through its 7 P, La shares faces with 2 La, edges with 14 Mn, and corners with 4 La and 18 Mn. Through its 4 P, Mn1 shares edges with 2 La and 8 Mn, and corners with 4 La and 8 Mn (Mn–P–Mn 127 to 133°). Through its 4 P, Mn2 shares edges with 3 La and 5 Mn, and corners with 3 La and 13 Mn (Mn–P–Mn 100 to 152°). Through its 4 P, Mn3 shares edges with 3 La and 6 Mn, and corners with 4 La and 10 Mn (Mn–P–Mn 102 to 152°).", "The formation energy is relative to double hcp La, antiferromagnetic δ-Mn (lower in r²SCAN than its usual form) and black P (measured enthalpies usually start from red P or else from white P, which lies higher).", "The Mn₂P in the mixture lies 18 meV per atom below a measured form, which is in space group P-62m (COD 1539073).", "The relaxed crystal is itself among the listed phases, one built by analogy with a form of LaNi₅P₃.", "The magnetic order is undecided, since the lowest states are too close to rank with confidence.", "In its magnetic order, a distortion shifts atoms by up to 0.09 Å, which is averaged out in the structure that is given."]}, "run_times": {"relaxation_and_ground_state": ["The learned potential PET-OMat, first guess at the structure, which DFT may not use (18 atoms): 11 s on 4 vCPUs (AMD EPYC).", "r²SCAN single point, 3 runs (18 atoms): from 23 s (180 k-points, light settings) to 33 s (40 k-points, spin-polarised) on 4 vCPUs (AMD EPYC), summing to 84 s.", "r²SCAN single point, 109 runs (spin-polarised): from 8 s (18 atoms, 108 k-points, light settings) to 58 s (18 atoms, 324 k-points) on 16 vCPUs (AMD EPYC), summing to 44 min.", "r²SCAN relaxation, 12 runs (spin-polarised): from 26 s (18 atoms, 180 k-points, 7 steps) to 1.8 min (36 atoms, 90 k-points, 9 steps) on 16 vCPUs (AMD EPYC), summing to 11 min.", "r²SCAN single point with band energies (18 atoms, 324 k-points, bands at 214 k-points, spin-polarised): 2.3 min on 16 vCPUs (AMD EPYC).", "Together these used 15 vCPU-hours."]}}